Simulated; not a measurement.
{"material": "amorphous SiO₂/largely crystalline HfO₂ with an oxide layer of 75% Li and 25% Sc", "family": "dipole layers between amorphous silica and largely crystalline hafnia", "design": {"dopant": "Li", "codopant": "Sc", "share": 25}, "added_cations_1e14_per_cm2": {"Li": 5.44, "Sc": 1.81}, "method": "Learned potentials made this structure. NEP89 quenched the two films, and PET-MAD relaxed them, and then, with every mass set to 25 u, melted the middle of the stack at 5000 K, held it at 3200 K for 4.5 ps, cooled it to 1400 K in 9 ps and then to 100 K, and relaxed it. r²SCAN at 500 eV (PAW, Γ point, dipole correction) then relaxed it for up to 12 steps, towards 0.12 eV/Å. Atoms tagged 0 stayed where the potentials put them, and those tagged 2 moved as one body. The undoped stacks' and crystalline oxides' values were calculated beforehand in the DFT code, with the same PAW files. A threshold shift is the vacuum step of a blank, which is the same stack with a layer of HfO₂, less this stack's.", "check_against_measurements": "This method missed its check: for six elements, differences between mean shifts were 0.32 V off, where 0.25 was allowed and predicting no change gives 0.44. That supports a large change's direction, and not its size. The other quantities are unchecked. No measured shift was compared for Li. Measured with Sc alone, in other stacks: −0.05 V for a whole film of its oxide, with fixed charge taken out (Adachi et al., ECS Transactions 11(4), 157, 2007).", "limits": "There is no silicon channel, gate metal or fixed charge, and the layer was put at the interface by hand. The potentials have no explicit long-range electrostatics. PET-MAD's energies favour large dipoles more than r²SCAN's do, so it probably exaggerates differences between layers. The slab's free faces can set its gap. The melt's height is fixed by an assumed volume for each oxide, which the added thickness mostly repeats.", "note": "This is one small glass. Its step scatters from glass to glass by 0.6 to 1.2 V, depending on the layer, so only the mean of many is a prediction. A state's shares are as the DFT code divides it among the atoms, and another division would give other shares.", "zero_of_the_shifts": "The blank only adds HfO₂ to HfO₂, which should shift nothing, yet its vacuum step lies 0.26 ± 0.05 V from that of the stack with no layer, for an unknown cause. So the zero of these shifts is unsure by about that much, and those from the blank were mostly more negative than the measured ones.", "threshold_shift_of_all_cells_V": {"mean": -0.676, "standard_error": 0.066, "cells": 127, "mean_from_the_stack_with_no_layer": -0.414}, "r2SCAN": {"vacuum_step_hafnia_less_silica_eV": -0.166, "slab_gap_eV": 4.442, "highest_filled_state_shares": {"Si": 0.0, "O": 0.95, "Hf": 0.04, "Li": 0.0, "Sc": 0.0}, "lowest_empty_state_shares": {"Si": 0.05, "O": 0.44, "Hf": 0.48, "Li": 0.01, "Sc": 0.03}, "threshold_shift_V": -1.207, "largest_force_left_eV_per_angstrom": 1.059, "dopants": {"Li": {"effective_coordination_number": 2.69, "oxygen_bond_angstrom": 1.943, "share_of_its_oxygens_on_Si": 0.56, "share_of_its_oxygens_on_Hf": 0.69}, "Sc": {"effective_coordination_number": 4.94, "oxygen_bond_angstrom": 2.088, "share_of_its_oxygens_on_Si": 0.2, "share_of_its_oxygens_on_Hf": 0.8}}, "Si_O_Si_bridges": 41, "oxygens_on_one_Si": 13, "O_O_bonds": 0}, "structure_from_the_learned_potentials": {"cell_angstrom": [10.5, 10.5, 27.0], "elements": "Si Si Si O Si O Si O O O O Si Si Si Si O O Si O Si Si O O Si O Si O O Si O O Si O Si O Si Si O Si Si Si O O O O O O O O Si O O O O Si O O O O O O O O O O O O O O O O O O Hf Hf O O O O O O O O O Hf O O O O O O O O Hf O O O Hf O Hf O O Hf O Hf Hf Hf O O O Hf O O Hf Hf O O Hf O O Hf Hf O O O Hf Hf O O Hf Hf O Hf O O O O Hf Hf O O Hf O O Li O Sc O Li O Li O Sc Li O Li Li O", "tags": "10111100011101110101110110100110100001000111000001010100100100000101011121111211211122212221211122121122112222222211222211212111121121211212122111111111111111", "positions_angstrom": [[3.297, 6.023, 11.037], [4.583, 10.281, 5.956], [6.148, 6.912, 11.159], [9.153, 0.669, 9.488], [10.099, 1.358, 13.112], [8.33, 3.953, 9.934], [7.96, 3.932, 8.342], [3.571, 0.845, 5.198], [2.392, 4.998, 7.46], [10.438, 2.909, 12.749], [6.012, 7.05, 9.501], [7.434, 8.379, 13.447], [2.43, 1.911, 5.715], [2.386, 0.581, 11.061], [5.376, 1.637, 10.081], [3.662, 0.709, 9.914], [4.439, 0.126, 7.559], [9.989, 4.339, 13.369], [9.932, 1.533, 7.214], [8.446, 5.254, 10.916], [8.092, 2.63, 14.728], [4.627, 6.818, 11.723], [4.771, 2.489, 8.737], [10.222, 10.349, 10.363], [3.581, 4.459, 11.054], [3.667, 1.329, 8.36], [3.186, 6.51, 9.489], [2.744, 3.464, 5.287], [8.448, 7.494, 6.513], [9.062, 8.402, 13.71], [2.597, 10.016, 12.21], [3.612, 7.319, 6.243], [0.618, 4.985, 14.303], [7.721, 10.218, 5.774], [0.664, 5.128, 5.594], [2.115, 6.365, 8.292], [6.062, 6.389, 7.982], [6.96, 5.533, 11.495], [2.249, 4.91, 5.835], [8.604, 1.15, 8.068], [9.87, 1.815, 5.61], [2.244, 2.077, 11.602], [10.088, 8.734, 10.177], [8.781, 6.522, 9.974], [9.361, 3.34, 5.273], [0.924, 1.578, 5.146], [7.606, 2.42, 7.883], [9.434, 7.773, 7.791], [8.337, 8.736, 5.472], [9.913, 7.403, 9.266], [4.711, 6.505, 7.121], [5.335, 2.302, 11.534], [7.852, 10.403, 7.387], [6.546, 2.381, 15.008], [9.651, 4.77, 6.017], [9.295, 4.494, 7.589], [0.7, 6.473, 9.05], [6.132, 10.405, 5.429], [3.072, 6.178, 5.187], [6.702, 9.709, 14.049], [4.128, 8.732, 5.657], [7.008, 7.414, 7.207], [8.808, 6.131, 5.682], [6.715, 4.896, 7.971], [2.352, 7.602, 7.253], [10.023, 0.309, 11.886], [8.712, 0.802, 5.031], [1.242, 0.219, 9.953], [2.51, 1.845, 7.342], [6.413, 0.547, 9.8], [7.002, 8.122, 11.845], [9.595, 5.266, 12.062], [8.38, 1.56, 21.896], [2.357, 4.559, 15.409], [8.187, 10.465, 17.834], [3.349, 6.414, 15.728], [3.429, 4.611, 13.743], [8.35, 3.311, 19.941], [9.524, 5.093, 18.342], [9.122, 2.598, 16.006], [0.696, 8.546, 21.969], [1.95, 5.05, 17.464], [4.107, 8.712, 14.239], [6.702, 7.258, 14.375], [4.505, 5.049, 20.425], [8.384, 8.553, 21.905], [8.348, 10.3, 19.949], [4.076, 10.342, 16.145], [5.625, 3.302, 20.129], [3.135, 1.553, 21.908], [8.353, 6.811, 19.94], [1.458, 2.896, 16.129], [0.38, 6.805, 20.14], [2.805, 9.902, 17.762], [8.49, 4.122, 14.083], [7.347, 4.873, 16.945], [3.136, 8.544, 21.896], [7.094, 6.802, 21.522], [9.407, 10.236, 16.215], [9.76, 5.057, 20.427], [6.568, 10.249, 16.706], [7.023, 1.916, 17.856], [7.089, 3.306, 21.522], [3.101, 6.782, 19.948], [8.222, 6.786, 17.744], [2.789, 10.287, 14.291], [9.76, 8.552, 20.438], [3.095, 10.306, 19.951], [3.096, 3.293, 19.942], [3.134, 5.04, 21.902], [9.761, 1.554, 20.434], [0.694, 1.555, 21.964], [0.691, 5.054, 21.96], [7.092, 10.304, 21.53], [5.712, 8.775, 15.645], [1.414, 8.164, 14.163], [0.373, 3.304, 20.143], [1.845, 10.3, 21.539], [5.945, 8.55, 21.953], [0.374, 10.302, 20.156], [2.807, 3.02, 17.888], [3.252, 6.706, 17.79], [5.939, 5.053, 21.951], [1.526, 10.068, 16.046], [8.381, 5.061, 21.892], [8.369, 3.385, 17.806], [3.704, 3.05, 12.518], [4.272, 1.59, 18.309], [4.404, 5.116, 18.38], [1.844, 6.796, 21.532], [10.33, 8.607, 15.322], [4.282, 8.502, 18.243], [4.504, 1.554, 20.431], [9.635, 7.035, 16.288], [5.942, 1.559, 21.954], [1.739, 1.228, 17.989], [9.007, 8.622, 18.34], [4.512, 8.548, 20.429], [0.364, 1.258, 16.461], [5.62, 10.303, 20.145], [8.571, 1.468, 13.686], [1.844, 3.3, 21.53], [5.626, 6.798, 20.131], [4.005, 3.376, 16.332], [6.12, 0.983, 13.545], [2.141, 6.598, 11.994], [5.412, 1.529, 16.618], [0.641, 0.823, 14.216], [6.578, 9.534, 8.881], [6.59, 7.537, 16.98], [5.448, 4.623, 16.961], [9.606, 1.52, 18.243], [3.125, 7.087, 13.753], [7.443, 5.646, 15.04], [3.801, 1.449, 13.862], [0.51, 7.344, 12.582], [0.44, 6.171, 17.561], [1.776, 8.122, 17.725]]}, "structure_after_r2SCAN": {"cell_angstrom": [10.5, 10.5, 27.0], "elements": "Si Si Si O Si O Si O O O O Si Si Si Si O O Si O Si Si O O Si O Si O O Si O O Si O Si O Si Si O Si Si Si O O O O O O O O Si O O O O Si O O O O O O O O O O O O O O O O O O Hf Hf O O O O O O O O O Hf O O O O O O O O Hf O O O Hf O Hf O O Hf O Hf Hf Hf O O O Hf O O Hf Hf O O Hf O O Hf Hf O O O Hf Hf O O Hf Hf O Hf O O O O Hf Hf O O Hf O O Li O Sc O Li O Li O Sc Li O Li Li O", "tags": "10111100011101110101110110100110100001000111000001010100100100000101011121111211211122212221211122121122112222222211222211212111121121211212122111111111111111", "positions_angstrom": [[3.117, 6.028, 11.059], [4.583, 10.281, 5.956], [5.988, 6.836, 11.119], [9.081, 0.631, 9.488], [9.823, 1.316, 13.056], [8.29, 3.902, 9.928], [7.96, 3.932, 8.342], [3.571, 0.845, 5.198], [2.392, 4.998, 7.46], [10.208, 2.863, 12.708], [5.912, 7.044, 9.473], [7.366, 8.3, 13.284], [2.43, 1.911, 5.715], [2.25, 0.567, 11.008], [5.318, 1.661, 10.136], [3.584, 0.732, 9.907], [4.439, 0.126, 7.559], [9.716, 4.29, 13.296], [9.932, 1.533, 7.214], [8.32, 5.235, 10.857], [7.713, 2.623, 14.576], [4.494, 6.739, 11.712], [4.771, 2.489, 8.737], [10.143, 10.29, 10.34], [3.327, 4.446, 11.008], [3.667, 1.329, 8.36], [3.132, 6.548, 9.511], [2.744, 3.464, 5.287], [8.448, 7.494, 6.513], [8.956, 8.229, 13.527], [2.377, 10.017, 12.18], [3.612, 7.319, 6.243], [0.275, 4.95, 14.299], [7.721, 10.218, 5.774], [0.664, 5.128, 5.594], [2.115, 6.365, 8.292], [6.062, 6.389, 7.982], [6.812, 5.461, 11.393], [2.249, 4.91, 5.835], [8.604, 1.15, 8.068], [9.87, 1.815, 5.61], [2.064, 2.081, 11.472], [10.001, 8.673, 10.191], [8.689, 6.468, 9.878], [9.361, 3.34, 5.273], [0.924, 1.578, 5.146], [7.606, 2.42, 7.883], [9.434, 7.773, 7.791], [8.337, 8.736, 5.472], [9.878, 7.346, 9.258], [4.711, 6.505, 7.121], [5.183, 2.28, 11.6], [7.852, 10.403, 7.387], [6.159, 2.326, 14.743], [9.651, 4.77, 6.017], [9.295, 4.494, 7.589], [0.671, 6.434, 9.014], [6.132, 10.405, 5.429], [3.072, 6.178, 5.187], [6.573, 9.628, 13.803], [4.128, 8.732, 5.657], [7.008, 7.414, 7.207], [8.808, 6.131, 5.682], [6.715, 4.896, 7.971], [2.352, 7.602, 7.253], [9.877, 0.257, 11.842], [8.712, 0.802, 5.031], [1.146, 0.15, 9.884], [2.51, 1.845, 7.342], [6.314, 0.495, 9.93], [6.872, 8.078, 11.666], [9.429, 5.249, 12.015], [7.616, 1.419, 21.8], [2.034, 4.386, 15.262], [7.642, 10.311, 17.693], [2.874, 6.238, 15.71], [3.127, 4.593, 13.654], [7.586, 3.17, 19.845], [8.832, 4.909, 18.241], [8.616, 2.535, 15.937], [-0.068, 8.405, 21.873], [1.274, 4.847, 17.262], [3.788, 8.657, 14.162], [6.527, 7.205, 14.178], [3.74, 4.907, 20.33], [7.62, 8.411, 21.809], [7.583, 10.158, 19.853], [3.646, 10.341, 16.021], [4.86, 3.16, 20.033], [2.37, 1.412, 21.812], [7.589, 6.669, 19.844], [1.042, 2.741, 15.982], [-0.384, 6.663, 20.044], [2.439, 10.113, 17.692], [8.2, 4.094, 13.97], [6.722, 4.767, 16.816], [2.372, 8.402, 21.8], [6.33, 6.66, 21.426], [9.056, 10.038, 16.215], [8.996, 4.915, 20.331], [6.18, 10.197, 16.39], [6.31, 1.804, 17.686], [6.325, 3.165, 21.426], [2.337, 6.641, 19.852], [7.6, 6.646, 17.646], [2.38, 10.278, 14.291], [8.996, 8.41, 20.342], [2.331, 10.164, 19.855], [2.332, 3.151, 19.846], [2.37, 4.898, 21.806], [8.997, 1.413, 20.338], [-0.071, 1.413, 21.868], [-0.073, 4.913, 21.864], [6.328, 10.162, 21.434], [5.469, 8.672, 15.321], [1.132, 8.263, 14.227], [-0.392, 3.163, 20.047], [1.081, 10.158, 21.443], [5.181, 8.408, 21.857], [-0.39, 10.16, 20.06], [2.251, 3.012, 17.779], [2.376, 6.596, 17.699], [5.175, 4.911, 21.855], [1.151, 10.106, 16.093], [7.617, 4.919, 21.796], [7.643, 3.238, 17.712], [3.482, 3.021, 12.48], [3.608, 1.372, 18.131], [3.586, 4.946, 18.283], [1.08, 6.654, 21.436], [10.164, 8.388, 15.663], [3.37, 8.391, 18.167], [3.74, 1.412, 20.335], [8.923, 6.779, 16.106], [5.178, 1.418, 21.859], [1.093, 1.267, 18.007], [8.399, 8.469, 18.227], [3.748, 8.406, 20.333], [-0.15, 1.206, 16.431], [4.855, 10.162, 20.049], [8.252, 1.475, 13.527], [1.08, 3.159, 21.434], [4.862, 6.657, 20.035], [3.574, 3.279, 16.249], [6.303, 0.899, 13.201], [1.928, 6.664, 11.956], [4.884, 1.508, 16.283], [0.288, 0.769, 14.203], [6.651, 9.31, 9.48], [5.989, 7.43, 16.824], [4.801, 4.834, 16.791], [8.906, 1.399, 18.15], [2.715, 7.062, 13.79], [7.465, 5.763, 14.996], [3.297, 1.528, 13.906], [0.118, 7.798, 12.681], [-0.507, 5.245, 16.772], [0.868, 7.785, 17.183]]}, "run_times": ["melt and quench of 2 cells with the learned potential PET-MAD, 64 runs (158 atoms): 2,094 to 6,253 s each on 4 vCPUs (AMD EPYC, Intel Xeon).", "r²SCAN relaxation, 127 runs (158 atoms): 86 to 1,004 s each on 16 vCPUs (AMD EPYC, Intel Xeon).", "HSE06 single point, 4 runs (158 atoms): 359 to 595 s each on 16 vCPUs (AMD EPYC, Intel Xeon)."]}